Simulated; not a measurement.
{"material": "amorphous Ge₄₄Ga₂₀Se₃₆", "nominal_atomic_percent": {"Ga": 20.0, "Ge": 44.0, "Se": 36.0}, "how_its_cells_were_made": "A learned potential (a NEP) cooled 6 melts of about 100 atoms (starting temperature 1200 K) at 0.7 K/ps, under 0.3 GPa, and another, PET-MAD, annealed them. VASP, in r²SCAN+rVV10 without spin, then relaxed each glass's atoms and volume at 0 K. The melts were cooled under a load, which was chosen to bring six trial glasses near their measured densities. So fast a quench leaves more disorder than a real glass has, and the composition may really crystallise or unmix.", "cells": 6, "density": {"method": "The volume that VASP's r²SCAN+rVV10 gave after the learned potential's quench.", "known_error": "It was about 4% under the measured density in 32 chalcogenide glasses and films.", "g_per_cm3": 4.95}, "thermal_conductivity": {"method": "Calculated by the harmonic theory of Allen and Feldman, in r²SCAN+rVV10 without spin, by our plane-wave PAW DFT code. That relaxed each cell's atoms again at its volume, to 0.003 eV/Å, and found its force constants by perturbation theory, at 420 eV and Γ. They were interpolated to 4×4×4 wavevectors, with the long-ranged forces of the Born charges. Those forces are left out in cells 1, 2, 4 and 6, and the levels there are smeared by 0.05 eV. A mode's diffusivity sums its couplings to the others by the heat flux, and we gave that sum's delta function a Gaussian's standard deviation of 0.49 to 0.52 meV, which is four spacings of the lower half of the modes. The modes have Bose–Einstein statistics, and the structure is frozen at every temperature. Anharmonicity, the long free paths of sound waves, any electrons' heat and a film's interfaces are left out.", "known_error": "It usually reads low, and it failed its check on changes. For about 35 chalcogenide glasses and films at room temperature, it gave a median of about 0.75 of the measured value, and 0.6 to 1.15 for eight in ten. Most bulk selenides read about 0.7, as did Ge₂Sb₂Te₅, the best-measured film, while one laboratory's films and two Te-rich glasses mostly read high. It followed the changes among bulk Ge–Ga–Se glasses, but among like tellurides it did worse than assuming none. Other temperatures are unchecked, and many such glasses soften or crystallise below 600 K.", "numerical_tests": "In tests on about ten chalcogenide cells, another k-point moved the value at 300 K by up to 4%, and the recommended 500 eV by about 1% at most. Leaving out the Born charges' forces lowered it by 2 to 6%. VASP's force constants, with our own sum, gave 7% more in one cell. Twice the atoms moved GeSe₂'s by −1 ± 3%.", "at_300_k_w_per_m_k": 0.271, "its_standard_error_over_the_cells": 0.007, "by_cell_at_300_k_w_per_m_k": {"1": 0.263, "2": 0.266, "3": 0.279, "4": 0.271, "5": 0.296, "6": 0.248}, "thermal_diffusivity_at_300_k_mm2_per_s": 0.172, "by_temperature_w_per_m_k": {"100 K": 0.229, "150 K": 0.252, "200 K": 0.262, "250 K": 0.268, "300 K": 0.271, "400 K": 0.274, "500 K": 0.275, "600 K": 0.276}, "notes_on_the_results": {"cautions": ["Cell 1: Its response to a field was very uneven, or off by over 10% by the program's estimate, so it was run again without the field."]}}, "minimum_thermal_conductivity": {"method": "Cahill and Pohl's formula, for comparison, with the speeds of sound from Voigt's averages of VASP's r²SCAN+rVV10 elastic constants. For those a learned potential proposed how the ions follow a strain.", "known_error": "It reads high. For about 35 chalcogenides, the value at 300 K was a median 1.3 times the measured one, and 1.1 to 2.1 for eight in ten. Such cells' Young's moduli average about 14% under the measured ones, so the speeds are probably a little low.", "longitudinal_and_transverse_speeds_km_per_s": [3.66, 2.1], "at_300_k_w_per_m_k": 0.49, "at_high_temperature_w_per_m_k": 0.51}, "thermodynamics": {"method": "Our harmonic sums over the same r²SCAN+rVV10 modes of our DFT code, at constant volume.", "known_error": "They weren't checked against measurements. They leave out anharmonicity, expansion, the glass transition and the configurational entropy.", "heat_capacity_j_per_g_k": {"100 K": 0.222, "150 K": 0.272, "200 K": 0.297, "250 K": 0.309, "300 K": 0.317, "400 K": 0.325, "500 K": 0.329, "600 K": 0.331}, "vibrational_entropy_at_300_k_j_per_k_and_mole_of_atoms": 37.2, "zero_point_energy_mev_per_atom": 28.9}, "vibrations": {"method": "Our sums over the same harmonic r²SCAN+rVV10 modes and Allen–Feldman diffusivities of our DFT code, with the cells pooled. A participation ratio is 1 where all atoms share a mode's energy equally.", "known_error": "They weren't checked against measurements. In four cells of various glasses, VASP's wavenumbers agreed within about 5 cm⁻¹ (root mean square). So small a cell describes the lowest band poorly, and overstates a localised mode's participation ratio.", "columns": ["per cent of the modes", "their mean diffusivity in mm²/s", "per cent of the conductivity at 300 K", "their mean participation ratio at Γ", "per cent of the infrared intensity at Γ, by the Born charges of cells 3 and 5"], "by_wavenumber_per_cm": {"0 to 20": [0.4, 1.658, 4.1, 0.17, 0.0], "20 to 40": [3.7, 0.499, 11.4, 0.31, 0.9], "40 to 60": [8.5, 0.33, 17.1, 0.48, 1.9], "60 to 80": [11.5, 0.279, 19.6, 0.55, 2.6], "80 to 100": [11.6, 0.218, 15.3, 0.55, 3.7], "100 to 120": [7.0, 0.159, 6.7, 0.43, 3.3], "120 to 140": [3.9, 0.16, 3.7, 0.38, 4.4], "140 to 160": [5.0, 0.144, 4.3, 0.35, 6.0], "160 to 180": [6.2, 0.116, 4.2, 0.34, 10.6], "180 to 200": [6.6, 0.1, 3.8, 0.33, 13.2], "200 to 220": [7.8, 0.079, 3.5, 0.33, 13.4], "220 to 240": [7.6, 0.066, 2.8, 0.31, 14.3], "240 to 260": [7.7, 0.048, 2.0, 0.23, 11.6], "260 to 280": [7.3, 0.034, 1.3, 0.2, 8.5], "280 to 300": [4.3, 0.015, 0.3, 0.09, 4.3], "300 to 320": [0.8, 0.004, 0.0, 0.04, 1.2], "320 to 340": [0.2, 0.0, 0.0, 0.03, 0.1]}}, "run_times": ["r²SCAN+rVV10 relaxation, perturbation theory with a field and Allen–Feldman sums in our DFT code, 3 runs (100 atoms): 2,800 to 3,106 s each on 16 vCPUs (AMD EPYC).", "r²SCAN+rVV10 relaxation, perturbation theory and Allen–Feldman sums in our DFT code, 4 runs (100 atoms): 2,649 to 2,872 s each on 16 vCPUs (AMD EPYC)."]}